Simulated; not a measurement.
{"series": "one dangling bond's passivants (at H182, a dangling bond on C, backed by three Si (a C adatom over a second-layer C)) in a stack of nitrided SiO₂ on the polar faces of 4H-SiC, by the passivant", "what_changes": "the passivant", "about": "These values are gathered from the members' own records, and the series may have further members that aren't given here. A pair of members is compared in the methods that have both. The methods disagree on it if two put it in opposite orders, each by more than any stated margin, and it's otherwise too close to tell if one is within that margin. Signs are counted likewise. A percentage is null where the mean size is within the margin. Agreement between methods doesn't show that they're right.", "quantities": [{"quantity": "the binding energy against the free atoms or radicals, in eV, with the Fermi level at mid-gap in 4H-SiC", "methods_and_checks": ["Plane-wave PAW DFT, with waves that fade out about a cutoff of 510 eV and end at 561, the one k-point (¼, ¼, ¼) and 0.01 eV of Gaussian smearing. The meta-GGA r²SCAN and the screened hybrid HSE06 each relaxed all the atoms, at a fixed lattice. The learned potential PET-MAD proposed the forms. Each defect is in its lowest held charge, and a group such as OH is whole unless a note says otherwise. A layer's band edges are calculated apart, in the same functional on a k-mesh, and lined up by the potential at its inner atoms. They are the bulk material's, and lack a thin layer's confinement, though a monolayer's are those of the lone sheet. A crystal's have r²SCAN's shift from spin–orbit coupling, which nothing else has, and a glass's lie in the tails of its bands. Against 10 measured activation energies of H₂'s reaction with dangling bonds and of the H's loss, with zero-point terms, HSE06 was 0.35 eV off on average (16% of their size). That missed our marks, but beat predicting no change between like cases. The others' mean misses were: HISS 0.36 eV (17%), r²SCAN 0.39 eV (18%). At the Si and Ge of a channel, its barriers counted from H₂ in the gas were on average 0.33 eV too low (21%), and its energies to free an H atom 0.48 eV too high (18%). Some of the measured barriers count from H₂ dissolved in the oxide, which could move that first error by 0.1 eV (6%) either way. Those are all in Si, SiGe, SiC or SiO₂, and no other material's, passivant's or step's energy was checked. r²SCAN's anharmonic X–H stretches were on average 2.6% from 12 measured ones, some of them on free surfaces. That failed our check, as it did no better between like cases than predicting no change. Against 10 measured levels of dangling bonds at Si and SiC under SiO₂, HSE06 was 0.58 eV off on average (28% of the gap). That failed our check, as it did no better between like cases than predicting no change. On Si its +1/0 levels were on average 0.31 eV too low (28%), and its 0/−1 levels 0.13 eV too high (12%). On SiC those of a C adatom over a second-layer C, which may not be the measured centre, were 2.01 eV too high (62%). On the hollow site, which was tried afterwards, its +1/0 level was 0.43 eV too low (13%), and its 0/−1 level 0.92 eV too high (28%). Against 46 measured levels of main-group defects in bulk crystals, placed in the middle of such stacks' channels, HSE06 gave a value for 43, and was 0.13 eV off on average (7% of the gap). That missed our marks, but beat predicting no change between like cases. Against 24 measured levels of transition metals placed likewise, HSE06 was 0.18 eV off on average (13% of the gap). That passed our check. Against 9 measured levels in insulators, which are less surely assigned, HSE06 gave a value for 7, and was 0.54 eV off on average (8% of the insulator's calculated gap), mostly too low. That missed our marks, but beat predicting no change between like cases. Against 36 measured valence offsets at insulators, HSE06 was 0.73 eV off on average (36% of their size), mostly too low. That missed our marks, but beat predicting no change between like cases. HSE06's isotropic hyperfine couplings were a median of 22% from 9 measured ones. That missed our marks, but beat predicting no change between like cases."], "members": [{"member": "F", "note": "At mid-gap HSE06 has the charge +1 when bare, and 0 with the passivant. The stack was built round an H atom at this site, so a larger passivant may have less room than one that was there as the insulator grew.", "HSE06": 4.02, "HISS": 3.9, "r²SCAN": 4.25}, {"member": "H", "note": "At mid-gap HSE06 has the charge +1 when bare, and 0 with the passivant. With the passivant: In HSE06's charge +1 every held start rebonded, so that the defect left the site at which it was made, or spread into the glass. A level to a charge that stayed includes that rearrangement, which needn't be undone when the carrier returns. With the passivant: In r²SCAN charge +2 lies 0.82 eV lower, by its relaxation alone, once the defect has moved to a site nearby, which isn't counted here. With the passivant: In charge +1 the atoms ended in different forms in HSE06 and r²SCAN, so part of their difference is one of structure.", "HSE06": 3.67, "HISS": 3.61, "r²SCAN": 3.81}], "agreement": {"margin": 0.05, "all methods": {"on_each_member's_sign": {"agree": 2, "disagree": 0}, "on_each_pair's_order": {"agree": 1, "disagree": 0}}, "HISS against HSE06": {"on_each_member's_sign": {"agree": 2, "disagree": 0}, "on_each_pair's_order": {"agree": 1, "disagree": 0}, "mean_difference": -0.09, "mean_absolute_difference_as_percent_of_the_mean_size": 2.3, "mean_absolute_difference_in_changes_between_members_as_percent_of_their_mean_size": 17.1}, "r²SCAN against HSE06": {"on_each_member's_sign": {"agree": 2, "disagree": 0}, "on_each_pair's_order": {"agree": 1, "disagree": 0}, "mean_difference": 0.185, "mean_absolute_difference_as_percent_of_the_mean_size": 4.8, "mean_absolute_difference_in_changes_between_members_as_percent_of_their_mean_size": 25.7}}}, {"quantity": "the energy that passivation takes up, in eV, with atoms exchanged with their elements and the Fermi level at mid-gap in 4H-SiC", "methods_and_checks": ["Plane-wave PAW DFT, with waves that fade out about a cutoff of 510 eV and end at 561, the one k-point (¼, ¼, ¼) and 0.01 eV of Gaussian smearing. The meta-GGA r²SCAN and the screened hybrid HSE06 each relaxed all the atoms, at a fixed lattice. The learned potential PET-MAD proposed the forms. Each defect is in its lowest held charge, and a group such as OH is whole unless a note says otherwise. A layer's band edges are calculated apart, in the same functional on a k-mesh, and lined up by the potential at its inner atoms. They are the bulk material's, and lack a thin layer's confinement, though a monolayer's are those of the lone sheet. A crystal's have r²SCAN's shift from spin–orbit coupling, which nothing else has, and a glass's lie in the tails of its bands. Against 10 measured activation energies of H₂'s reaction with dangling bonds and of the H's loss, with zero-point terms, HSE06 was 0.35 eV off on average (16% of their size). That missed our marks, but beat predicting no change between like cases. The others' mean misses were: HISS 0.36 eV (17%), r²SCAN 0.39 eV (18%). At the Si and Ge of a channel, its barriers counted from H₂ in the gas were on average 0.33 eV too low (21%), and its energies to free an H atom 0.48 eV too high (18%). Some of the measured barriers count from H₂ dissolved in the oxide, which could move that first error by 0.1 eV (6%) either way. Those are all in Si, SiGe, SiC or SiO₂, and no other material's, passivant's or step's energy was checked. r²SCAN's anharmonic X–H stretches were on average 2.6% from 12 measured ones, some of them on free surfaces. That failed our check, as it did no better between like cases than predicting no change. Against 10 measured levels of dangling bonds at Si and SiC under SiO₂, HSE06 was 0.58 eV off on average (28% of the gap). That failed our check, as it did no better between like cases than predicting no change. On Si its +1/0 levels were on average 0.31 eV too low (28%), and its 0/−1 levels 0.13 eV too high (12%). On SiC those of a C adatom over a second-layer C, which may not be the measured centre, were 2.01 eV too high (62%). On the hollow site, which was tried afterwards, its +1/0 level was 0.43 eV too low (13%), and its 0/−1 level 0.92 eV too high (28%). Against 46 measured levels of main-group defects in bulk crystals, placed in the middle of such stacks' channels, HSE06 gave a value for 43, and was 0.13 eV off on average (7% of the gap). That missed our marks, but beat predicting no change between like cases. Against 24 measured levels of transition metals placed likewise, HSE06 was 0.18 eV off on average (13% of the gap). That passed our check. Against 9 measured levels in insulators, which are less surely assigned, HSE06 gave a value for 7, and was 0.54 eV off on average (8% of the insulator's calculated gap), mostly too low. That missed our marks, but beat predicting no change between like cases. Against 36 measured valence offsets at insulators, HSE06 was 0.73 eV off on average (36% of their size), mostly too low. That missed our marks, but beat predicting no change between like cases. HSE06's isotropic hyperfine couplings were a median of 22% from 9 measured ones. That missed our marks, but beat predicting no change between like cases."], "members": [{"member": "F", "note": "At mid-gap HSE06 has the charge +1 when bare, and 0 with the passivant. The stack was built round an H atom at this site, so a larger passivant may have less room than one that was there as the insulator grew.", "HSE06": -3.24, "HISS": -3.25, "r²SCAN": -3.4}, {"member": "H", "note": "At mid-gap HSE06 has the charge +1 when bare, and 0 with the passivant. With the passivant: In HSE06's charge +1 every held start rebonded, so that the defect left the site at which it was made, or spread into the glass. A level to a charge that stayed includes that rearrangement, which needn't be undone when the carrier returns. With the passivant: In r²SCAN charge +2 lies 0.82 eV lower, by its relaxation alone, once the defect has moved to a site nearby, which isn't counted here. With the passivant: In charge +1 the atoms ended in different forms in HSE06 and r²SCAN, so part of their difference is one of structure.", "HSE06": -1.4, "HISS": -1.34, "r²SCAN": -1.47}], "agreement": {"margin": 0.05, "all methods": {"on_each_member's_sign": {"agree": 2, "disagree": 0}, "on_each_pair's_order": {"agree": 1, "disagree": 0}}, "HISS against HSE06": {"on_each_member's_sign": {"agree": 2, "disagree": 0}, "on_each_pair's_order": {"agree": 1, "disagree": 0}, "mean_difference": 0.025, "mean_absolute_difference_as_percent_of_the_mean_size": 1.5, "mean_absolute_difference_in_changes_between_members_as_percent_of_their_mean_size": 3.8}, "r²SCAN against HSE06": {"on_each_member's_sign": {"agree": 2, "disagree": 0}, "on_each_pair's_order": {"agree": 1, "disagree": 0}, "mean_difference": -0.115, "mean_absolute_difference_as_percent_of_the_mean_size": 5.0, "mean_absolute_difference_in_changes_between_members_as_percent_of_their_mean_size": 4.9}}}, {"quantity": "the level +2/+1 with the passivant, in eV over the valence edge of 4H-SiC", "methods_and_checks": ["Plane-wave PAW DFT, with waves that fade out about a cutoff of 510 eV and end at 561, the one k-point (¼, ¼, ¼) and 0.01 eV of Gaussian smearing. The meta-GGA r²SCAN and the screened hybrid HSE06 each relaxed all the atoms, at a fixed lattice. The learned potential PET-MAD proposed the forms. Each defect is in its lowest held charge, and a group such as OH is whole unless a note says otherwise. A layer's band edges are calculated apart, in the same functional on a k-mesh, and lined up by the potential at its inner atoms. They are the bulk material's, and lack a thin layer's confinement, though a monolayer's are those of the lone sheet. A crystal's have r²SCAN's shift from spin–orbit coupling, which nothing else has, and a glass's lie in the tails of its bands. Against 10 measured activation energies of H₂'s reaction with dangling bonds and of the H's loss, with zero-point terms, HSE06 was 0.35 eV off on average (16% of their size). That missed our marks, but beat predicting no change between like cases. The others' mean misses were: HISS 0.36 eV (17%), r²SCAN 0.39 eV (18%). At the Si and Ge of a channel, its barriers counted from H₂ in the gas were on average 0.33 eV too low (21%), and its energies to free an H atom 0.48 eV too high (18%). Some of the measured barriers count from H₂ dissolved in the oxide, which could move that first error by 0.1 eV (6%) either way. Those are all in Si, SiGe, SiC or SiO₂, and no other material's, passivant's or step's energy was checked. r²SCAN's anharmonic X–H stretches were on average 2.6% from 12 measured ones, some of them on free surfaces. That failed our check, as it did no better between like cases than predicting no change. Against 10 measured levels of dangling bonds at Si and SiC under SiO₂, HSE06 was 0.58 eV off on average (28% of the gap). That failed our check, as it did no better between like cases than predicting no change. On Si its +1/0 levels were on average 0.31 eV too low (28%), and its 0/−1 levels 0.13 eV too high (12%). On SiC those of a C adatom over a second-layer C, which may not be the measured centre, were 2.01 eV too high (62%). On the hollow site, which was tried afterwards, its +1/0 level was 0.43 eV too low (13%), and its 0/−1 level 0.92 eV too high (28%). Against 46 measured levels of main-group defects in bulk crystals, placed in the middle of such stacks' channels, HSE06 gave a value for 43, and was 0.13 eV off on average (7% of the gap). That missed our marks, but beat predicting no change between like cases. Against 24 measured levels of transition metals placed likewise, HSE06 was 0.18 eV off on average (13% of the gap). That passed our check. Against 9 measured levels in insulators, which are less surely assigned, HSE06 gave a value for 7, and was 0.54 eV off on average (8% of the insulator's calculated gap), mostly too low. That missed our marks, but beat predicting no change between like cases. Against 36 measured valence offsets at insulators, HSE06 was 0.73 eV off on average (36% of their size), mostly too low. That missed our marks, but beat predicting no change between like cases. HSE06's isotropic hyperfine couplings were a median of 22% from 9 measured ones. That missed our marks, but beat predicting no change between like cases."], "members": [{"member": "F", "note": "In HSE06 these two charges are never the lowest together. The stack was built round an H atom at this site, so a larger passivant may have less room than one that was there as the insulator grew.", "HSE06": 1.09, "HISS": 1.38, "TASK": 0.9, "r²SCAN": 0.73}, {"member": "H", "note": "With the passivant: In HSE06's charge +1 every held start rebonded, so that the defect left the site at which it was made, or spread into the glass. A level to a charge that stayed includes that rearrangement, which needn't be undone when the carrier returns. With the passivant: In r²SCAN charge +2 lies 0.82 eV lower, by its relaxation alone, once the defect has moved to a site nearby, which isn't counted here. With the passivant: In charge +1 the atoms ended in different forms in HSE06 and r²SCAN, so part of their difference is one of structure.", "HSE06": 0.09, "HISS": 0.26, "TASK": -0.76, "r²SCAN": -0.23}], "agreement": {"margin": 0.05, "HISS against HSE06": {"on_each_member's_sign": {"agree": 2, "disagree": 0}, "on_each_pair's_order": {"agree": 1, "disagree": 0}, "mean_difference": 0.23, "mean_absolute_difference_as_percent_of_the_mean_size": 39.0, "mean_absolute_difference_in_changes_between_members_as_percent_of_their_mean_size": 12.0}, "TASK against HSE06": {"on_each_member's_sign": {"agree": 1, "disagree": 1}, "on_each_pair's_order": {"agree": 1, "disagree": 0}, "mean_difference": -0.52, "mean_absolute_difference_as_percent_of_the_mean_size": 88.1, "mean_absolute_difference_in_changes_between_members_as_percent_of_their_mean_size": 66.0}, "r²SCAN against HSE06": {"on_each_member's_sign": {"agree": 1, "disagree": 1}, "on_each_pair's_order": {"agree": 1, "disagree": 0}, "mean_difference": -0.34, "mean_absolute_difference_as_percent_of_the_mean_size": 57.6, "mean_absolute_difference_in_changes_between_members_as_percent_of_their_mean_size": 4.0}}}, {"quantity": "the level +1/0 with the passivant, in eV over the valence edge of 4H-SiC", "methods_and_checks": ["Plane-wave PAW DFT, with waves that fade out about a cutoff of 510 eV and end at 561, the one k-point (¼, ¼, ¼) and 0.01 eV of Gaussian smearing. The meta-GGA r²SCAN and the screened hybrid HSE06 each relaxed all the atoms, at a fixed lattice. The learned potential PET-MAD proposed the forms. Each defect is in its lowest held charge, and a group such as OH is whole unless a note says otherwise. A layer's band edges are calculated apart, in the same functional on a k-mesh, and lined up by the potential at its inner atoms. They are the bulk material's, and lack a thin layer's confinement, though a monolayer's are those of the lone sheet. A crystal's have r²SCAN's shift from spin–orbit coupling, which nothing else has, and a glass's lie in the tails of its bands. Against 10 measured activation energies of H₂'s reaction with dangling bonds and of the H's loss, with zero-point terms, HSE06 was 0.35 eV off on average (16% of their size). That missed our marks, but beat predicting no change between like cases. The others' mean misses were: HISS 0.36 eV (17%), r²SCAN 0.39 eV (18%). At the Si and Ge of a channel, its barriers counted from H₂ in the gas were on average 0.33 eV too low (21%), and its energies to free an H atom 0.48 eV too high (18%). Some of the measured barriers count from H₂ dissolved in the oxide, which could move that first error by 0.1 eV (6%) either way. Those are all in Si, SiGe, SiC or SiO₂, and no other material's, passivant's or step's energy was checked. r²SCAN's anharmonic X–H stretches were on average 2.6% from 12 measured ones, some of them on free surfaces. That failed our check, as it did no better between like cases than predicting no change. Against 10 measured levels of dangling bonds at Si and SiC under SiO₂, HSE06 was 0.58 eV off on average (28% of the gap). That failed our check, as it did no better between like cases than predicting no change. On Si its +1/0 levels were on average 0.31 eV too low (28%), and its 0/−1 levels 0.13 eV too high (12%). On SiC those of a C adatom over a second-layer C, which may not be the measured centre, were 2.01 eV too high (62%). On the hollow site, which was tried afterwards, its +1/0 level was 0.43 eV too low (13%), and its 0/−1 level 0.92 eV too high (28%). Against 46 measured levels of main-group defects in bulk crystals, placed in the middle of such stacks' channels, HSE06 gave a value for 43, and was 0.13 eV off on average (7% of the gap). That missed our marks, but beat predicting no change between like cases. Against 24 measured levels of transition metals placed likewise, HSE06 was 0.18 eV off on average (13% of the gap). That passed our check. Against 9 measured levels in insulators, which are less surely assigned, HSE06 gave a value for 7, and was 0.54 eV off on average (8% of the insulator's calculated gap), mostly too low. That missed our marks, but beat predicting no change between like cases. Against 36 measured valence offsets at insulators, HSE06 was 0.73 eV off on average (36% of their size), mostly too low. That missed our marks, but beat predicting no change between like cases. HSE06's isotropic hyperfine couplings were a median of 22% from 9 measured ones. That missed our marks, but beat predicting no change between like cases."], "members": [{"member": "F", "note": "In HSE06 these two charges are never the lowest together. The stack was built round an H atom at this site, so a larger passivant may have less room than one that was there as the insulator grew.", "HSE06": -1.17, "HISS": -0.85, "TASK": -2.3, "r²SCAN": -1.73}, {"member": "H", "note": "With the passivant: In HSE06's charge +1 every held start rebonded, so that the defect left the site at which it was made, or spread into the glass. A level to a charge that stayed includes that rearrangement, which needn't be undone when the carrier returns. With the passivant: In r²SCAN charge +2 lies 0.82 eV lower, by its relaxation alone, once the defect has moved to a site nearby, which isn't counted here. With the passivant: In charge +1 the atoms ended in different forms in HSE06 and r²SCAN, so part of their difference is one of structure.", "HSE06": 0.2, "HISS": 0.6, "TASK": -0.11, "r²SCAN": -0.37}], "agreement": {"margin": 0.05, "HISS against HSE06": {"on_each_member's_sign": {"agree": 2, "disagree": 0}, "on_each_pair's_order": {"agree": 1, "disagree": 0}, "mean_difference": 0.36, "mean_absolute_difference_as_percent_of_the_mean_size": 52.6, "mean_absolute_difference_in_changes_between_members_as_percent_of_their_mean_size": 5.8}, "TASK against HSE06": {"on_each_member's_sign": {"agree": 1, "disagree": 1}, "on_each_pair's_order": {"agree": 1, "disagree": 0}, "mean_difference": -0.72, "mean_absolute_difference_as_percent_of_the_mean_size": 105.1, "mean_absolute_difference_in_changes_between_members_as_percent_of_their_mean_size": 59.9}, "r²SCAN against HSE06": {"on_each_member's_sign": {"agree": 1, "disagree": 1}, "on_each_pair's_order": {"agree": 1, "disagree": 0}, "mean_difference": -0.565, "mean_absolute_difference_as_percent_of_the_mean_size": 82.5, "mean_absolute_difference_in_changes_between_members_as_percent_of_their_mean_size": 0.7}}}]}